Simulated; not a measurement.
{"formula": "KMnPaSe4", "space_group": "P2_1/m", "property": "electric field gradients and quadrupole couplings", "method": {"name": "r²SCAN+rVV10", "program": "dft", "known_error": "In our tests on 74 crystals, none a known magnet or with a U, 83 quadrupole couplings lay typically 10% from the measured ones, but small ones can be far off, and in four salts with nearly degenerate d orbitals Fe's Mössbauer splittings were mostly 1.6 to 3 times too large."}, "notes": ["The gradients are for atoms at rest. Vzz is the tensor's principal value of largest size. A coupling is the size of eQVzz/h, for the isotope's tabulated quadrupole moment Q (Stone, IAEA, INDC(NDS)-0833, 2021). A site's number counts its element's sites in the structure's order.", "Spin–orbit coupling is left out, which can move the gradients at and beside Pa. In our tests it moved some heavy elements' by next to nothing, and Bi's in Bi₂Se₃ by over half.", "The gradients are those of the magnetic state, whose order, uneven filling of the orbitals or slight distortion can give a site a gradient or an asymmetry that the structure's symmetry forbids. Where it makes a site's atoms differ, the largest is given. An NQR line leaves out the hyperfine field of that order, which would split it.", "The remaining notes are on the crystal's structure and ground state.", "Few compounds of Pa have been made, so a missing competing phase is likelier than usual.", "Without a U, the gap in r²SCAN+rVV10 of a compound with moments on an open d shell can be several times too narrow.", "With spin–orbit coupling a gap in r²SCAN+rVV10 is usually too narrow, so it needn't be nearer the real one than the gap without.", "r²SCAN+rVV10 can choose the wrong magnetic order, or give one to a crystal that really has none."], "caution": "Some of these results are doubtful; see the notes after them.", "structure": {"cell": {"a": 6.74, "b": 6.767, "c": 8.983, "beta": 109.61}, "sites": [["K", "2e", 0.2611, 0.25, 0.4493], ["Mn", "2e", 0.7294, 0.25, 0.8247], ["Pa", "2e", 0.2689, 0.25, 0.9442], ["Se", "2e", 0.9431, 0.25, 0.6559], ["Se", "2e", 0.9689, 0.25, 0.0951], ["Se", "4f", 0.4683, 0.5147, 0.7922]], "relaxed_in": "r²SCAN+rVV10", "starting_structure": "a calculated one from the Alexandria database"}, "values": {"sites": {"K": {"Vzz_1e21_V_per_m2": -1.16, "asymmetry": 0.14, "isotope": "39K", "quadrupole_coupling_size_MHz": 1.7, "highest_NQR_line_MHz": 0.851}, "Mn": {"Vzz_1e21_V_per_m2": -3.01, "asymmetry": 0.56, "Vzz_axis": "at 30° to its shortest bond (to Se)", "isotope": "55Mn", "quadrupole_coupling_size_MHz": 24.1, "highest_NQR_line_MHz": 6.84}, "Pa": {"Vzz_1e21_V_per_m2": null}, "Se1": {"Vzz_1e21_V_per_m2": 3.83, "asymmetry": 0.11}, "Se2": {"Vzz_1e21_V_per_m2": -6.48, "asymmetry": 0.97}, "Se3": {"Vzz_1e21_V_per_m2": 3.96, "asymmetry": 0.79}}}, "ground_state": {"method": "r²SCAN+rVV10", "program": "dft", "energy_above_hull_meV_per_atom": 60, "magnetic_order": "antiferromagnetic"}, "notes_on_the_results": {"notes": ["In 10²¹ V/m², Vzz comes out as +41.6 (asymmetry 0.75) at Pa. That isn't given as a value, since the f shell may be partly filled, and this calculation can't be relied on for which of its orbitals are filled.", "By Löwdin's projections, Mn's d orbitals hold 5.43 electrons, and dxy + dx²−y² − (dxz + dyz)/2 − dz² is −0.03, with z along the axis of Vzz. These counts move charge from anions to cations, so they compare only between sites with like neighbours, and to about 0.03 electron. A positive imbalance makes Vzz more positive, but uneven p orbitals, which aren't counted, often outweigh it.", "Where the asymmetry is near 1, Vzz's sign and axis say little."]}, "run_times": {"this_property": ["r²SCAN+rVV10 single point with electric field gradients (14 atoms, 96 k-points, spin-polarised): 1.8 min on 16 vCPUs (Intel Xeon).", "r²SCAN+rVV10 single point (14 atoms, 96 k-points, spin-polarised): 2.0 min on 16 vCPUs (Intel Xeon).", "Together these used 60 vCPU-minutes."]}}